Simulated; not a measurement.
{"formula": "BiO(NO3)", "space_group": "Aem2", "property": "electronic permittivity and Born charges", "method": {"name": "HSE06 perturbation theory, with the ions held, on the structure from r²SCAN+rVV10", "program": "dft", "known_error": "In our tests of HSE06 on 19 crystals without moments, the electronic permittivity was typically 2% from the measured one, and at worst 35% too low."}, "notes": ["The indices and the reflectance, at normal incidence, hold well below the gap and above the vibrations, and the polarisability is by Clausius and Mossotti's relation. A single permittivity is a mean over directions, and the single index and the reflectance follow from the mean electronic permittivity. The principal indices are listed lowest first, and the birefringence is their spread.", "Tensors have x along a and y in the plane of a and b, and a Born tensor is that of the atom at its site's listed position, with a row for each direction of the field. An element's sites are numbered in the structure's order.", "The structure's stability wasn't tested in HSE06.", "The values leave out spin–orbit coupling.", "The remaining notes are on the crystal's structure and ground state.", "Without spin–orbit coupling, a wide gap in r²SCAN+rVV10 of an oxide of Bi is typically within about 10% of the measured edge of absorption.", "With spin–orbit coupling a gap in r²SCAN+rVV10 is usually too narrow, so it needn't be nearer the real one than the gap without."], "caution": "The crystal's structure or ground state is in some doubt; see the notes after the results.", "structure": {"cell": {"a": 9.434, "b": 5.762, "c": 5.763}, "sites": [["Bi", "4c", 0.1285, 0.25, 0], ["N", "4c", 0.3586, 0.25, 0.3599], ["O", "4a", 0, 0, 0.2079], ["O", "4c", 0.4629, 0.25, 0.4771], ["O", "8d", 0.2975, 0.0626, 0.2906]], "relaxed_in": "r²SCAN+rVV10", "starting_structure": "a calculated one, made by putting other elements into a structure from the Materials Project or the Crystallography Open Database and relaxing it with the learned potential PET-OMat"}, "values": {"electronic_permittivity": 3.86, "refractive_index": 1.96, "principal_refractive_indices": [1.907, 1.92, 2.06], "birefringence": 0.153, "reflectance_below_the_gap": 0.106, "electronic_polarisability_Å3_per_formula_unit": 9.12, "electronic_permittivity_tensor": [[3.64, 0, 0], [0, 4.24, 0], [0, 0, 3.69]], "born_charges_e": [{"site": "Bi", "mean": 4.4, "tensor": [[3.55, 0, 0.24], [0, 5.0, 0], [0, 0, 4.64]]}, {"site": "N", "mean": 2.31, "tensor": [[3.06, 0, 1.9], [0, 3.06, 0], [1.0, 0, 0.81]]}, {"site": "O1", "mean": -2.69, "tensor": [[-1.7, -0.35, 0], [-0.77, -3.38, 0], [0, 0, -2.99]]}, {"site": "O2", "mean": -0.98, "tensor": [[-1.84, 0, -1.04], [0, -0.55, 0], [-0.59, 0, -0.54]]}, {"site": "O3", "mean": -1.52, "tensor": [[-1.53, -0.72, -0.72], [-0.82, -2.07, 0.08], [-0.35, 0.04, -0.96]]}]}, "ground_state": {"method": "r²SCAN+rVV10", "program": "dft", "energy_above_hull_meV_per_atom": 43, "magnetic_order": "none"}, "notes_on_the_results": {"notes": ["Light that passes straight through the layers has indices of 1.920 and 2.060, which differ by 0.140.", "The remaining notes are on the crystal's structure and ground state.", "The crystal lies 43 meV per atom above another structure of this formula, one built by analogy with a form of YNO₄, in space group Pcca."]}, "run_times": {"this_property": ["HSE06 single point (12 atoms, 16 k-points): 9 s on 16 vCPUs (AMD EPYC).", "HSE06 DFPT permittivity and Born charges with their ground state (12 atoms, 16 k-points, further k-points of its own for the field's response): 36 s on 16 vCPUs (AMD EPYC).", "Together these used 12 vCPU-minutes."]}}